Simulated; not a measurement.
{"formula": "CaPd9In2", "space_group": "P4/mmm", "property": "electric field gradients and quadrupole couplings", "method": {"name": "r²SCAN", "program": "our DFT code", "known_error": "In our tests on 74 crystals, 83 quadrupole couplings of various elements lay typically 10% from the measured ones, and within 25% four times in five, though small ones can be far off."}, "notes": ["The gradients are for atoms at rest. Vzz is the tensor's principal value of largest size. A coupling is the size of eQVzz/h, for the isotope's tabulated quadrupole moment Q (Stone, IAEA, INDC(NDS)-0833, 2021). A site's number counts its element's sites in the structure's order.", "Spin–orbit coupling is left out, which can move the gradients at and beside In. In our tests it moved some heavy elements' by next to nothing, and Bi's in Bi₂Se₃ by over half."], "caution": "Some of these results are doubtful; see the notes after them.", "structure": {"cell": {"a": 4.033, "c": 12.08}, "sites": [["Ca", "1a", 0, 0, 0], ["Pd", "1c", 0.5, 0.5, 0], ["Pd", "2e", 0, 0.5, 0.5], ["Pd", "2h", 0.5, 0.5, 0.3352], ["Pd", "4i", 0, 0.5, 0.1754], ["In", "2g", 0, 0, 0.3374]], "relaxed_in": "r²SCAN", "starting_structure": "a calculated one from the Alexandria database"}, "values": {"sites": {"Ca": {"Vzz_1e21_V_per_m2": 0.02}, "Pd1": {"Vzz_1e21_V_per_m2": -10.8, "asymmetry": 0.0, "isotope": "105Pd", "quadrupole_coupling_size_MHz": 172, "highest_NQR_line_MHz": 51.5}, "Pd2": {"Vzz_1e21_V_per_m2": -3.93, "asymmetry": 0.13, "isotope": "105Pd", "quadrupole_coupling_size_MHz": 62.7, "highest_NQR_line_MHz": 18.7}, "Pd3": {"Vzz_1e21_V_per_m2": -3.91, "asymmetry": 0.0, "isotope": "105Pd", "quadrupole_coupling_size_MHz": 62.4, "highest_NQR_line_MHz": 18.7}, "Pd4": {"Vzz_1e21_V_per_m2": -6.15, "asymmetry": 0.11, "isotope": "105Pd", "quadrupole_coupling_size_MHz": 98.2, "highest_NQR_line_MHz": 29.4}, "In": {"Vzz_1e21_V_per_m2": -0.97, "asymmetry": 0.0, "Vzz_axis": "along c", "isotope": "115In", "quadrupole_coupling_size_MHz": 18.2, "highest_NQR_line_MHz": 3.03}}}, "ground_state": {"method": "r²SCAN", "program": "our DFT code", "energy_above_hull_meV_per_atom": 42, "magnetic_order": "none"}, "notes_on_the_results": {"notes": ["By Löwdin's projections, In's p orbital along the axis of Vzz holds 0.68 electrons, and the two across it 0.66 each on average. These counts move charge from anions to cations, so they compare only between sites with like neighbours, and to about 0.03 electron. In our tests an imbalance of under 0.2 electron followed the gradient poorly.", "The gradient at Pd1, Pd2, Pd3 and Pd4 is what is left of large parts that cancel. In our repeats of gradients over 0.3 × 10²¹ V/m² that passed our other checks, our DFT code's and VASP's sizes differed by over a quarter at 3 of 36 sites of Pd and 12 of 55 of Pt.", "At Ca, Pd1, Pd2, Pd3 and Pd4, a coarser mesh of k-points may change the gradient by up to a quarter, or by 0.04 × 10²¹ V/m² where it is small.", "At Ca the asymmetry comes out as 0.00, and 43Ca's coupling and highest NQR line as 0.023 and 0.005 MHz. Only Vzz is given as a value, and it shows only that the gradient is near zero, since in a metal so small a one may be mostly the k-mesh's noise."]}, "run_times": {"this_property": ["Our DFT code, r²SCAN single point with electric field gradients (12 atoms, 968 k-points): 14 s on 16 vCPUs (AMD EPYC).", "Our DFT code, r²SCAN single point with electric field gradients (12 atoms, 432 k-points): 30 s on 4 vCPUs (AMD EPYC).", "Our DFT code, r²SCAN single point (12 atoms, 432 k-points): 41 s on 4 vCPUs (AMD EPYC).", "Together these used 8.5 vCPU-minutes."]}}